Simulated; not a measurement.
{"property": "binding of a point defect to a dislocation", "host": "AlN", "host_structure": "wurtzite", "dislocation": "perfect basal screw dislocation", "burgers_vector": "1/3⟨11-20⟩, 3.11 Å long", "line": "⟨11-20⟩", "form": "shuffle set, in the middle of a six-membered ring (rings as seen along the line)", "defect": "As in place of N", "series": ["Substitutes for N, and its vacancy, at the perfect basal screw dislocation (shuffle set) in AlN, by defect", "As in place of N at the dislocations of AlN, by dislocation"], "definition": "The defect's energy in the perfect crystal less that at its best place found at the core, each over the same cell without it, so that a positive value means attraction. The defect is defined by the atoms added and removed, and may take any shape. The main value has the Fermi level at the middle of each method's own gap, and on each side the charge that HSE06 makes stable there, among those found. The cores' own bands keep their filling.", "cell": "A periodic cell of 576 atoms, 12.4 Å long along the line, has two straight dislocations of opposite sign. Each lies 15 Å from the nearest other, and the cell was strained to cancel its mean stress, except along the line. They were begun undissociated, and the cell is too small for widely split partials. One dislocation takes the defect.", "method": "Plane-wave PAW DFT in our DFT code, at 0 K, with no vibrations or spin–orbit coupling. Every run has a cutoff of 330 eV (the middle of its fade, and below the program's default for many elements) and Gaussian smearing of 0.01 eV. r²SCAN relaxed the structures, at its own lattice. The values in HSE06 and a dielectric-dependent r²SCAN hybrid (23.6% exact exchange, which is 1/ε∞ in r²SCAN) are single points on those. Each supercell's energy follows our DFT code's search for lower electronic states, magnetic ones included. The reference is a perfect supercell of 576 atoms with the same length along the line. Forces are under 0.02 eV/Å, at the k-point (¼, ¼, ¼). Charged cells have Kumagai and Oba's correction, with r²SCAN's static permittivity (a mean of 8.2), and the two cells are aligned by the potential at the atoms farthest from the cores. A charge counts only where our own test finds its carriers bound to the defect, and not spread through the cell or along a core. A carrier that only a hybrid's own relaxation would trap is missed.", "search": "At the core the learned potential PET-MAD made 58 relaxations, from unlike sites and from random leaps. At each charge of the main search another learned potential relaxed 38 starts. DFT relaxed 24 structures: the lowest of those and some sites picked for their strain or bonding, and at other charges its own lowest. The perfect crystal was searched likewise, with 9 in DFT. At the charge +2 in the perfect crystal, r²SCAN's lowest state is a triplet, but the energy in HSE06 is that of another structure (1 N + 4 Al at 2.12–2.46 Å), which in r²SCAN has no net spin and lies 0.17 eV higher.", "known_errors": "This kind of calculation missed its small check against measurements. In Si, r²SCAN binds neutral O 44% and neutral B 90% more strongly than measured, and neutral Au 53% more weakly, though measurements average over sites. A weaker check of sites, mostly against images of nitride alloys, passed with 9 of 10: in eight cases in GaN, AlN and diamond (four from one experiment) r²SCAN puts the solute on the observed side of the core, as its size alone would, and in GaN it picks the dislocation that gathers more Al, but not the one that gathers more Mg. Binding energies in other hosts, and the charge levels, are unchecked. In 15 repeats, a cell with 1.8 times the atoms changed r²SCAN's binding by 0.025 eV (3%) on average, and by up to 0.08 eV (20%) for a charged dopant in GaAs. In 5, a longer line changed it by 0.016 eV (1%) on average. In 29 random cases, two searches from different seeds, one twice as wide and neither with exchanges of atoms, gave main values within 0.05 eV in 25. For a vacancy and an interstitial in SiC they differed by 0.6 and 0.7 eV (19 and 66%). In 6 cases the energy at some charge differed by over 0.1 eV, so the other charges and the levels are less sure. On 67 bindings in 14 semiconductors, r²SCAN in VASP differed by 0.024 eV (2%) on average, and at most by 0.18 eV (43%), for Cu in InP. That leaves out five in which VASP ended in another spin state, and those in which it gave no value. In 58 tests of r²SCAN, PBEsol and RPBE on small cells, these settings gave forces within 0.5% of those at 600 eV with the default cores.", "charge": {"at_the_core": 0, "in_the_perfect_crystal": 0}, "binding_energy_eV": {"r²SCAN": 2.07, "HSE06": 2.08, "dielectric-dependent r²SCAN hybrid": 2.11}, "agreement": "All find attraction. They span 0.04 eV, or 2% of their mean size.", "by_charge": {"+3": {"r²SCAN at the core": "1 N at 1.92 Å, 1.0 μB", "r²SCAN in the perfect crystal": "1 N + 2 Al at 2.00–2.47 Å, 1.0 μB, and metastable, as freeing carriers to a band gains 0.20 eV"}, "+2": {"r²SCAN at the core": "1 N + 3 Al at 2.00–2.44 Å, 0.0 μB", "r²SCAN in the perfect crystal": "4 Al at 2.31–2.48 Å, 2.0 μB", "binding_eV": {"r²SCAN": 3.71, "HSE06": 3.9}}, "+1": {"r²SCAN at the core": "4 Al + 2 N at 2.35–2.79 Å, 1.0 μB", "r²SCAN in the perfect crystal": "4 Al at 2.26–2.45 Å, 1.0 μB", "binding_eV": {"r²SCAN": 2.59, "HSE06": 2.6}}, "0": {"r²SCAN at the core": "5 Al + 1 N at 2.29–2.84 Å, 0.0 μB", "r²SCAN in the perfect crystal": "4 Al at 2.23–2.27 Å, 0.0 μB", "binding_eV": {"r²SCAN": 2.07, "HSE06": 2.08}}, "−1": {"r²SCAN at the core": "5 Al + 1 N at 2.29–2.85 Å, 1.0 μB", "r²SCAN in the perfect crystal": "not calculated"}, "−2": {"r²SCAN at the core": "not calculated", "r²SCAN in the perfect crystal": "leaves electrons in a band"}}, "charge_levels": {"about": "Transitions between the charges that count, in eV above the perfect crystal's valence edge, so with no shallow, hydrogen-like ones. HSE06 has only the charges that r²SCAN makes stable, or nearly so, in or near its gap, at the core or in the crystal. The core's are given only within the window in which the clean core stays neutral, as judged by the clean array's bands and by opening a bond to trap two carriers, with like trials of one. Here it's narrowed by a deeper trap, which separate runs found by relaxing a guest's charged form without the guest.", "r²SCAN": {"crystal's_gap": 4.91, "in_the_perfect_crystal": {"+2/+1": 0.16, "+1/0": 0.79}, "window": [0.28, 4.6], "at_the_core": {"+3/+2": 0.9, "+2/+1": 1.27, "+1/0": 1.31, "0/−1": 4.48}, "binding_eV_with_the_Fermi_level_at_the_window's_ends": [4.2, 2.19]}, "HSE06": {"crystal's_gap": 5.59, "in_the_perfect_crystal": {"+3/+2": 0.46, "+2/+1": 0.71, "+1/0": 1.27}, "window": [0.27, 5.17], "at_the_core": {"+3/+2": 1.4, "+2/0": 1.9, "0/−1": 5.12}, "binding_eV_with_the_Fermi_level_at_the_window's_ends": [4.85, 2.12]}}, "by_place": {"about": "r²SCAN's binding at each unlike place that it relaxed, with the charge 0 there and in the perfect crystal.", "columns": ["x from the core's middle (Å)", "y", "the clean site's volume (% over the crystal's)", "nearest atoms", "binding (eV)"], "rows": [[0.8, 1.0, 4.6, "5 Al + 1 N at 2.29–2.84 Å", 2.07], [-0.7, -1.4, 3.4, "5 Al + 1 N at 2.29–2.81 Å", 1.83], [1.8, -1.1, -1.5, "4 Al at 2.29–2.38 Å", 1.19], [-8.9, -6.4, -0.1, "4 Al at 2.23–2.26 Å", 0.0, "between the dislocations"]]}, "structures_in_r²SCAN": {"about": "Of the main states. Atoms are given in Å from the guest, with z along the line, and at the core y normal to (0001). The crystal's nearest neighbours are 1.89 Å apart. A Löwdin charge depends on its basis, and suits only a comparison of the two places.", "clean_core": {"period_ang": 3.11, "in_6.21_ang_of_line": {"rings_of_3_4_5_or_7_atoms": {}, "atoms_without_their_four_usual_neighbours": {}}, "shortest_and_longest_bonds_ang": {"Al–N": [1.84, 2.08]}, "least_and_greatest_bond_angle_deg": [91, 133]}, "at_the_core": {"ang_from_the_core's_middle": 1.3, "clean_site's_Voronoi_volume_percent_over_the_crystal's": 4.6, "clean_site's_neighbours": {"Al": 4}, "electron's_potential_energy_at_the_clean_site_over_the_far_atoms'_eV": -0.2, "nearest_atoms": "5 Al + 1 N at 2.29–2.84 Å", "ang_off_its_site": 0.14, "host_atoms_that_moved_over_0.3_bonds": 0, "Lowdin_charge_e": -0.46, "moment_added_to_the_cell_muB": 0.0, "atoms": ["As 0.00 0.00 0.00", "Al 1.22 0.73 -1.80", "Al -1.98 0.75 0.97", "Al 1.17 0.75 1.87", "Al 0.16 -2.24 -0.73", "Al -1.58 0.65 -2.18", "N -2.79 0.03 -0.53", "N 1.15 -2.55 0.92", "Al 0.14 -1.86 2.43", "Al 0.14 3.07 0.35", "N 1.13 2.58 -1.31", "Al -2.57 -1.81 0.02", "N 0.14 0.04 -3.21", "N -1.71 2.61 0.79", "N 2.89 0.05 1.50", "N 0.11 0.07 3.27", "N -1.63 -2.50 -1.42", "N -1.59 -2.45 1.73", "N 2.93 0.04 -1.72"]}, "in_the_perfect_crystal": {"nearest_atoms": "4 Al at 2.23–2.27 Å", "ang_off_its_site": 0.04, "host_atoms_that_moved_over_0.3_bonds": 0, "Lowdin_charge_e": -0.5, "moment_added_to_the_cell_muB": 0.0, "relaxation_volume_from_the_cell's_pressure_ang3": 17.7, "atoms": ["As 0.00 0.00 0.00", "Al 1.06 0.75 -1.81", "Al 1.06 0.75 1.81", "Al -2.10 0.75 0.00", "Al 0.01 -2.27 0.00", "Al 0.00 3.06 0.00", "N -1.85 -2.56 0.00", "N 0.94 -2.56 1.61", "N 0.94 -2.56 -1.61", "N 0.02 0.04 3.19", "N 0.02 0.04 -3.19", "N -2.78 0.05 1.59", "N -2.78 0.04 -1.59", "N -1.86 2.62 0.00", "N 2.78 0.04 1.61", "N 2.78 0.05 -1.61", "N 0.94 2.62 1.61", "N 0.94 2.62 -1.61"]}}, "run_times": ["r²SCAN relaxation of the host alone in the dipole's cell, with a search for lower electronic states, in our DFT code (576 atoms): 324 s on 16 vCPUs (AMD EPYC).", "a search of a defect's sites and shapes, with the learned potential PET-MAD, 2 runs (576 atoms): 265 to 320 s each on 16 vCPUs (Intel Xeon).", "r²SCAN relaxation of the defect in the dipole's cell, with a search for lower electronic states, in our DFT code, 24 runs (576 atoms): 19 to 45 s each on one H100.", "relaxations with a learned potential, and not DFT, 11 runs (576 atoms): 4 to 18 s each on one shared H100.", "r²SCAN relaxation of the host after the guest has left, in the dipole's cell, with a search for lower electronic states, in our DFT code, 5 runs (576 atoms): 23 to 29 s each on one H100.", "HSE06 single point of the defect in the dipole's cell, with a search for lower electronic states, in our DFT code, 5 runs (576 atoms): 35 to 39 s each on one H100.", "HSE06 single point of the host alone in the dipole's cell, with a search for lower electronic states, in our DFT code (576 atoms): 27 s on one H200.", "r²SCAN relaxation of carriers that the clean core traps, in the dipole's cell, with a search for lower electronic states, in our DFT code, 4 runs (576 atoms): 396 to 1,771 s each on 16 vCPUs (AMD EPYC, Intel Xeon).", "HSE06 single point of carriers that the clean core traps, in the dipole's cell, with a search for lower electronic states, in our DFT code (576 atoms): 1,418 s on 32 vCPUs (AMD EPYC).", "dielectric-dependent r²SCAN hybrid single point of the defect in the dipole's cell, with a search for lower electronic states, in our DFT code (576 atoms): 48 s on one H100.", "dielectric-dependent r²SCAN hybrid single point of the host alone in the dipole's cell, with a search for lower electronic states, in our DFT code (576 atoms): 50 s on one H200.", "r²SCAN relaxation of the host alone in the perfect supercell, with a search for lower electronic states, in our DFT code (576 atoms): 280 s on 16 vCPUs (AMD EPYC).", "r²SCAN relaxation of the defect in the perfect supercell, with a search for lower electronic states, in our DFT code, 9 runs (576 atoms): 18 to 264 s each on one H100.", "HSE06 single point of the defect in the perfect supercell, with a search for lower electronic states, in our DFT code, 5 runs (576 atoms): 36 to 45 s each on one H100.", "HSE06 single point of the host alone in the perfect supercell, with a search for lower electronic states, in our DFT code (576 atoms): 33 s on one H100.", "dielectric-dependent r²SCAN hybrid single point of the defect in the perfect supercell, with a search for lower electronic states, in our DFT code (576 atoms): 54 s on one H100.", "dielectric-dependent r²SCAN hybrid single point of the host alone in the perfect supercell, with a search for lower electronic states, in our DFT code (576 atoms): 37 s on one H200."]}